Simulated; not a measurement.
{"formula": "BaLa2ZnO5", "space_group": "I4/mcm", "property": "the electronic and static permittivities, Born charges and optical vibrations at Γ", "method": {"name": "the dielectric response, starting from the crystal as relaxed in r²SCAN+rVV10", "program": "our DFT code", "run_in": "r²SCAN+rVV10", "as_run": ["Our DFT code calculated the response to a field by perturbation theory in r²SCAN, and the vibrations at Γ from displacements in r²SCAN+rVV10, for the relaxed crystal."], "by_quantity": ["birefringence: r²SCAN, of the electrons alone, at long wavelengths; in size", "electronic permittivity: r²SCAN", "refractive index: r²SCAN, of the electrons alone, at long wavelengths"], "in_general": "Perturbation theory gives the electronic permittivity and, except in most magnets, the Born charges. Where it can't take the ground state's functional, another stands in. Harmonic vibrations give the ions' part. Against measurements, r²SCAN's electronic permittivity was typically 5% off (HSE06's 2%), at worst 31% high or 66% low, and the top frequency 3%. Across 120 crystals, r²SCAN's static permittivity was typically 4% off below 20, and 21% above. Our DFT code gives the electrons' response and force constants. A repeat uses VASP. Our own scripts take slopes where runs give only forces or Berry phases, impose symmetry and sum rules, find the modes, and apply Gonze and Lee's formulas."}, "notes": ["Our DFT code calculated the response to a field by perturbation theory in r²SCAN, and the vibrations at Γ from displacements in r²SCAN+rVV10, for the relaxed crystal."], "structure": {"cell": {"a": 6.875, "c": 11.543}, "sites": [["Ba", "4a", 0, 0, 0.25], ["La", "8h", 0.1738, 0.6738, 0], ["Zn", "4b", 0, 0.5, 0.25], ["O", "4c", 0, 0, 0], ["O", "16l", 0.1457, 0.6457, 0.3659]], "relaxed_in": "r²SCAN+rVV10", "starting_structure": "a measured one from the Crystallography Open Database"}, "values": {"electronic_permittivity": "4.47 (in r²SCAN)", "static_permittivity": 28.1, "refractive_index": "2.114 (in r²SCAN)", "birefringence": "0.03 (in r²SCAN)", "lowest_optical_vibration_at_Γ_in_cm⁻¹": 70, "highest_vibration_at_Γ_without_the_longitudinal_shift_in_cm⁻¹": 630, "highest_vibration_at_Γ_with_the_longitudinal_shift_in_cm⁻¹": 635}, "notes_on_the_results": {"notes": ["Electronic permittivity ε∞, with the ions held: 4.51 in the plane of a and b and 4.38 along c, with a mean of 4.47. Well below the gap and above the vibrations, the mean gives a refractive index of 2.114, and the birefringence is 0.030, with the lower index for a field along c.", "Born charges in e, as means over directions: Ba +2.70 (principal values +2.53, +2.53 and +3.04), La +4.14 (principal values +3.62, +4.19 and +4.60), Zn +1.99 (principal values +1.71, +1.71 and +2.56), O1 −2.73 (principal values −3.10, −3.10 and −1.99), O2 −2.56 (principal values −3.16, −2.28 and −2.23).", "Static permittivity, with the ions free and the cell held: 30.6 in the plane of a and b and 23.2 along c, with a mean of 28.1. Of the 23.7 that the ions add to the mean, 6.83 comes from the vibration at 171 cm⁻¹ (kinetic energy 53% O and 46% La), 5.99 from that at 139 cm⁻¹ (48% La, 33% Zn and 17% O) and 3.39 from that at 210 cm⁻¹ (56% O and 34% Zn). The lowest vibration that adds 0.1 or more is at 97 cm⁻¹ (69% Ba and 28% La), and adds 0.33. The polar vibrations' mean frequency, weighted by what each adds and taken over inverse squares, is 159 cm⁻¹.", "Optical vibrations at Γ, without the longitudinal shift, run from 70 to 630 cm⁻¹, and number 51. The lowest one's kinetic energy is 70% Ba and 29% La, and the highest one's 100% O. With the field that a long polar wave brings, the highest frequency in any direction is 635 cm⁻¹, and that vibration's kinetic energy is 87% O."]}, "run_times": {"this_calculation": ["Our DFT code, r²SCAN+rVV10 finite-difference Γ-point phonons with their ground state (18 atoms, 32 k-points): 77 s on 16 vCPUs (Intel Xeon).", "Our DFT code, r²SCAN DFPT permittivity and Born charges with their ground state (18 atoms, 32 k-points, 32-point k-mesh for the density and further k-points of its own for the field's response): 19 s on 16 vCPUs (AMD EPYC).", "Together these used 26 vCPU-minutes."]}}